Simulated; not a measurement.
{"formula": "MgScInSe3", "space_group": "Cmcm", "property": "Bader charges", "method": {"name": "r²SCAN+rVV10, with Bader's analysis of the density", "program": "our DFT code", "known_error": "In our tests on over 100 crystals, our DFT code's and VASP's mean charges of an element differed by 0.01 e in the median, and by about 0.3 e at most, in perchlorates, where our DFT code's match a calculation with all the electrons."}, "notes": ["Sites are numbered by element in the order of the structure's list, and are given only where an element's atoms differ by 0.05 e or more.", "A Bader charge is not an oxidation state: in a salt it's usually smaller, and in an alloy it also counts how the atoms share the space.", "Our own script averages the atoms' charges, and gives any maximum of the density on a bond between two like atoms of a non-metal or metalloid to those atoms.", "The remaining notes are on the crystal's structure and ground state.", "The gap in r²SCAN+rVV10 is typically 20 to 30% too narrow, by our tests."], "structure": {"cell": {"a": 3.976, "b": 14.07, "c": 10.721}, "sites": [["Mg", "4c", 0, 0.4353, 0.25], ["Sc", "4a", 0, 0, 0], ["In", "4c", 0, 0.7221, 0.25], ["Se", "4c", 0, 0.0531, 0.25], ["Se", "8f", 0, 0.369, 0.0343]], "relaxed_in": "r²SCAN+rVV10", "starting_structure": "a calculated one from the Open Quantum Materials Database"}, "values": {"mean_charges_e": {"Mg": 1.64, "Sc": 1.8, "In": 0.65, "Se": -1.36}, "charges_of_unlike_sites_e": {"Se1": -1.43, "Se2": -1.33}, "mean_basin_volumes_Å3": {"Mg": 6.2, "Sc": 11.0, "In": 28.7, "Se": 34.7}}, "ground_state": {"method": "r²SCAN+rVV10", "program": "our DFT code", "energy_above_hull_meV_per_atom": 120, "magnetic_order": "none"}, "run_times": {"this_property": ["Our DFT code, r²SCAN+rVV10 single point with Bader charges (12 atoms, 144 k-points): 37 s on 4 vCPUs (AMD EPYC)."]}}